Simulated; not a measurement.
{"formula": "BaFeSi4O10", "space_group": "P4/ncc", "property": "band gap", "method": {"name": "HSE06, without phonons or spin–orbit coupling", "program": "dft", "known_error": "In our tests on 44 magnetic insulators of 3d metals, HSE06 missed the measured gap, mostly an edge of absorption, by 0.7 eV on average, and was usually too wide."}, "notes": ["The least direct gap is taken within one spin.", "Excitations within a partly filled d shell can absorb light far below this gap.", "The remaining notes are on the crystal's structure and ground state.", "r²SCAN+U can choose the wrong magnetic order, or give one to a crystal that really has none."], "caution": "The crystal's structure or ground state is in some doubt; see the notes after the results.", "values": {"band_gap_eV": 4.22, "gap_type": "between opposite spins", "valence_top_at": "Γ", "conduction_bottom_at": "Γ", "least_direct_gap_eV": 4.47, "least_direct_gap_at": "Γ", "sizes_of_the_largest_moments_within_atomic_spheres_μB": {"Fe": 3.46}}, "structure": {"origin_choice": 2, "cell": {"a": 7.553, "c": 16.181}, "sites": [["Ba", "4b", 0.75, 0.25, 0], ["Fe", "4c", 0.25, 0.25, 0.0926], ["Si", "16g", 0.0174, 0.0666, 0.3456], ["O", "8f", 0.529, 0.471, 0.25], ["O", "16g", 0.0035, 0.2204, 0.863], ["O", "16g", 0.0236, 0.1134, 0.0902]], "relaxed_in": "r²SCAN+U (U = 2.5 eV on Fe)", "starting_structure": "a measured one from the Crystallography Open Database"}, "ground_state": {"method": "r²SCAN+U", "program": "dft", "energy_above_hull_meV_per_atom": 0, "band_gap_eV": 3.62, "magnetic_order": "ferromagnetic", "kind_of_order_is_decided_in_this_method": false}, "notes_on_the_results": {"notes": ["The valence top is in the minority spin, and the conduction bottom in the other.", "The remaining notes are on the crystal's structure and ground state.", "The magnetic order is undecided, since the lowest states are too close to rank with confidence.", "The gap depends on the order: in r²SCAN+U and on the same k-points, another state, with opposed spins and no net moment, has a gap that is 0.17 eV wider."]}, "run_times": {"this_property": ["HSE06 single point with band energies (64 atoms, 8 k-points, bands at 3 k-points, spin-polarised): 88 s on 32 vCPUs (AMD EPYC)."]}}